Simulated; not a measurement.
{"material": "Al₀.₆₂₅Ga₀.₃₇₅N/AlN on GaN(0001)", "family": "junctions of wurtzite nitrides and oxides", "design": {"substrate": "GaN", "face": "0001", "first": "Al0.625Ga0.375N", "second": "AlN"}, "junction": "Al₀.₆₂₅Ga₀.₃₇₅N/AlN on GaN(0001)", "substrate": "GaN", "face": "0001", "method": "VASP. Each layer is strained to the substrate's lattice and relaxed in r²SCAN+rVV10. Its band edges are HSE06's, plus the shift that spin–orbit coupling gives the valence edge in r²SCAN. A superlattice of the two, relaxed in r²SCAN, lines them up. An alloy's conduction edge is the centre of its lowest unfolded valley.", "check_against_measurements": {"summary": "Against ten measured wurtzite junctions, all with GaN or ZnO as one side, changes in the barrier for holes were worse than predicting none. That comes from ScAlN on GaN, which missed a second-hand value (Jin et al., 2020, as quoted by Lonergan et al., 2026) by 0.79 eV. Our DFT code gives the same barrier within 0.01, and the cause is unchecked. Scandium was left out of these rules after that was seen. The other nine missed by 0.07 on average, where their measured barriers average only 0.11 and none is over 0.25, so they miss the bar too. Of four barriers for electrons, two came out at about half the measured value, and one at over twice it. Larger barriers are unchecked, and the gaps weren't scored.", "properties": {"barrier for electrons": {"bar": "missed, with only four measured junctions against the six needed, which were 0.18 eV off on barriers that average 0.33", "least_change_taken_as_resolved": "0.35 eV"}, "barrier for holes": {"bar": "missed, with an error in a change of 0.25 eV, or 0.09 without one junction with scandium, where predicting no change has 0.17 and the bar is half of that", "least_change_taken_as_resolved": "0.35 eV"}}, "failed": {"barrier for holes, counting one junction with scandium, which was then left out of the family": "an error in a change of 0.25 eV, against a bar of 0.09 and 0.17 for predicting no change"}}, "limits": "The atoms are at rest and the interfaces abrupt. Each layer is taken as coherent and uniform, whether or not it could be grown so. This method's gaps are mostly too small, by up to about 0.3 eV in cubic III–V compounds, 0.5 in cubic II–VI ones and 0.9 in ZnO, so it can close a narrow gap that is really open. On this polar face the layers' polarisation gives them fields. The barriers are the steps at the interfaces, without those. An alloy's small cell can split its top valence bands without any strain, which lifts its valence edge. The small cell also mixes the valleys, so the conduction edge can lie 0.3 eV above the cell's lowest level, and is then uncertain by about 0.1. The line-up is the mean over two cuts of the alloy's cell, of which the first is shown.", "definition": "A barrier is the step in energy that a carrier meets in passing from the first layer into the second, as the mean of the superlattice's two interfaces. For electrons it is the second layer's conduction edge less the first's, and for holes the first layer's valence edge less the second's.", "barriers_eV": {"HSE06": {"electrons": 0.618, "holes": 0.152}, "HSE06 with spin–orbit coupling": {"electrons": 0.618, "holes": 0.152}}, "alignment_as_calculated": "of type I, with both carriers in the first layer, though its smaller barrier is near enough to zero for the method's error to change the type", "fields_along_0001_in_the_superlattices_layers_MV_per_cm": [-3.0, 3.2], "first_layer": {"material": "Al0.625Ga0.375N", "cell": "one special quasirandom structure of 32 atoms", "unstrained_a_by_Vegards_law_A": 3.132, "mean_strain_in_plane_percent": 1.6, "strain_along_growth_axis_percent": -0.67, "mean_tensile_stress_in_plane_GPa": 7.4, "mean_bond_lengths_A": {"Al–N": 1.909, "Ga–N": 1.958}, "band_gap_eV": {"HSE06": 4.31, "HSE06 with spin–orbit coupling": 4.31}, "HSE06_valleys_above_conduction_edge_eV": {"Γ": [0.0], "U": [1.48, 1.5, 1.48], "K": [2.02], "M": [2.07, 2.17, 2.07]}, "r2SCAN_splitting_of_top_two_valence_bands_by_strain_and_the_cells_low_symmetry_eV": 0.2, "structure_before_relaxing": {"cell_A": [[6.364, 0.0, 0.0], [-3.182, 5.511, 0.0], [0.0, 0.0, 10.002]], "symbols": ["Al", "N", "Al", "N", "Al", "N", "Ga", "N", "Al", "N", "Ga", "N", "Ga", "N", "Al", "N", "Al", "N", "Al", "N", "Al", "N", "Ga", "N", "Al", "N", "Ga", "N", "Ga", "N", "Al", "N"], "positions_A": [[0.0, 1.837, 1.25], [0.0, 1.837, 3.126], [1.591, 0.919, 3.751], [1.591, 0.919, 0.625], [0.0, 1.837, 6.252], [0.0, 1.837, 8.127], [1.591, 0.919, 8.752], [1.591, 0.919, 5.626], [-1.591, 4.593, 1.25], [-1.591, 4.593, 3.126], [0.0, 3.674, 3.751], [0.0, 3.674, 0.625], [-1.591, 4.593, 6.252], [-1.591, 4.593, 8.127], [0.0, 3.674, 8.752], [0.0, 3.674, 5.626], [3.182, 1.837, 1.25], [3.182, 1.837, 3.126], [4.773, 0.919, 3.751], [4.773, 0.919, 0.625], [3.182, 1.837, 6.252], [3.182, 1.837, 8.127], [4.773, 0.919, 8.752], [4.773, 0.919, 5.626], [1.591, 4.593, 1.25], [1.591, 4.593, 3.126], [3.182, 3.674, 3.751], [3.182, 3.674, 0.625], [1.591, 4.593, 6.252], [1.591, 4.593, 8.127], [3.182, 3.674, 8.752], [3.182, 3.674, 5.626]]}, "structure_after_relaxing": {"cell_A": [[6.364, 0.0, 0.0], [-3.182, 5.511, 0.0], [0.0, 0.0, 10.031]], "symbols": ["Al", "N", "Al", "N", "Al", "N", "Ga", "N", "Al", "N", "Ga", "N", "Ga", "N", "Al", "N", "Al", "N", "Al", "N", "Al", "N", "Ga", "N", "Al", "N", "Ga", "N", "Ga", "N", "Al", "N"], "positions_A": [[0.0, 1.837, 1.245], [0.0, 1.796, 3.141], [1.591, 0.921, 3.728], [1.591, 0.924, 0.697], [-0.0, 1.832, 6.235], [-0.0, 1.876, 8.135], [1.591, 0.928, 8.77], [1.591, 0.957, 5.64], [-1.591, 4.59, 1.218], [-1.591, 4.634, 3.114], [-0.0, 3.675, 3.722], [0.0, 3.665, 0.653], [-1.591, 4.598, 6.261], [-1.591, 4.555, 8.224], [0.0, 3.667, 8.777], [0.0, 3.638, 5.671], [3.182, 1.837, 1.245], [3.182, 1.796, 3.141], [4.773, 0.921, 3.727], [4.773, 0.924, 0.697], [3.182, 1.832, 6.235], [3.182, 1.876, 8.135], [4.773, 0.928, 8.77], [4.773, 0.957, 5.64], [1.591, 4.59, 1.218], [1.591, 4.634, 3.114], [3.182, 3.675, 3.722], [3.182, 3.665, 0.653], [1.591, 4.598, 6.261], [1.591, 4.555, 8.224], [3.182, 3.667, 8.777], [3.182, 3.638, 5.671]]}}, "second_layer": {"material": "AlN", "cell": "four atoms", "unstrained_a_by_Vegards_law_A": 3.102, "mean_strain_in_plane_percent": 2.58, "strain_along_growth_axis_percent": -1.56, "mean_tensile_stress_in_plane_GPa": 11.5, "mean_bond_lengths_A": {"Al–N": 1.913}, "band_gap_eV": {"HSE06": 5.08, "HSE06 with spin–orbit coupling": 5.08}, "HSE06_valleys_above_conduction_edge_eV": {"Γ": [0.0], "U": [1.04, 1.04, 1.04], "K": [1.26], "M": [1.55, 1.55, 1.55]}, "r2SCAN_splitting_of_top_two_valence_bands_eV": 0.531, "structure_before_relaxing": {"cell_A": [[3.182, 0.0, 0.0], [-1.591, 2.756, 0.0], [0.0, 0.0, 4.895]], "symbols": ["Al", "N", "Al", "N"], "positions_A": [[0.0, 1.837, 1.224], [0.0, 1.837, 3.059], [1.591, 0.919, 3.671], [1.591, 0.919, 0.612]]}, "structure_after_relaxing": {"cell_A": [[3.182, 0.0, 0.0], [-1.591, 2.756, 0.0], [0.0, 0.0, 4.892]], "symbols": ["Al", "N", "Al", "N"], "positions_A": [[0.0, 1.837, 1.189], [-0.0, 1.837, 3.092], [1.591, 0.919, 3.635], [1.591, 0.919, 0.646]]}}, "superlattice_before_relaxing": {"cell_A": [[6.364, 0.0, 0.0], [-3.182, 5.511, 0.0], [0.0, 0.0, 29.723]], "symbols": ["Al", "N", "Al", "N", "Al", "N", "Ga", "N", "Al", "N", "Ga", "N", "Ga", "N", "Al", "N", "Al", "N", "Al", "N", "Al", "N", "Ga", "N", "Al", "N", "Ga", "N", "Ga", "N", "Al", "N", "Al", "N", "Al", "N", "Al", "N", "Ga", "N", "Al", "N", "Al", "N", "Al", "N", "Ga", "N", "Al", "N", "Al", "N", "Al", "N", "Al", "N", "Al", "N", "Al", "N", "Al", "N", "Al", "N", "Al", "N", "Al", "N", "Al", "N", "Al", "N", "Al", "N", "Al", "N", "Al", "N", "Al", "N", "Al", "N", "Al", "N", "Al", "N", "Al", "N", "Al", "N", "Al", "N", "Al", "N", "Al", "N"], "positions_A": [[0.0, 1.837, 1.245], [0.0, 1.796, 3.141], [1.591, 0.921, 3.728], [1.591, 0.924, 0.697], [0.0, 1.832, 6.235], [-0.0, 1.876, 8.135], [1.591, 0.928, 8.77], [1.591, 0.957, 5.64], [-1.591, 4.59, 1.218], [-1.591, 4.634, 3.114], [-0.0, 3.675, 3.722], [0.0, 3.665, 0.653], [-1.591, 4.598, 6.261], [-1.591, 4.555, 8.224], [0.0, 3.667, 8.777], [0.0, 3.638, 5.671], [3.182, 1.837, 1.245], [3.182, 1.796, 3.141], [4.773, 0.921, 3.727], [4.773, 0.924, 0.697], [3.182, 1.832, 6.235], [3.182, 1.876, 8.135], [4.773, 0.928, 8.77], [4.773, 0.957, 5.64], [1.591, 4.59, 1.218], [1.591, 4.634, 3.114], [3.182, 3.675, 3.722], [3.182, 3.665, 0.653], [1.591, 4.598, 6.261], [1.591, 4.555, 8.224], [3.182, 3.667, 8.777], [3.182, 3.638, 5.671], [0.0, 1.837, 11.276], [0.0, 1.796, 13.172], [1.591, 0.921, 13.758], [1.591, 0.924, 10.727], [-1.591, 4.59, 11.249], [-1.591, 4.634, 13.144], [-0.0, 3.675, 13.753], [0.0, 3.665, 10.684], [3.182, 1.837, 11.276], [3.182, 1.796, 13.172], [4.773, 0.921, 13.758], [4.773, 0.924, 10.727], [1.591, 4.59, 11.249], [1.591, 4.634, 13.144], [3.182, 3.675, 13.753], [3.182, 3.665, 10.684], [0.0, 1.837, 16.235], [0.0, 1.837, 18.138], [1.591, 0.919, 18.681], [1.591, 0.919, 15.692], [0.0, 1.837, 21.127], [0.0, 1.837, 23.03], [1.591, 0.919, 23.574], [1.591, 0.919, 20.584], [0.0, 1.837, 26.02], [0.0, 1.837, 27.923], [1.591, 0.919, 28.466], [1.591, 0.919, 25.477], [-1.591, 4.593, 16.235], [-1.591, 4.593, 18.138], [0.0, 3.674, 18.681], [0.0, 3.674, 15.692], [-1.591, 4.593, 21.127], [-1.591, 4.593, 23.03], [0.0, 3.674, 23.574], [0.0, 3.674, 20.584], [-1.591, 4.593, 26.02], [-1.591, 4.593, 27.923], [0.0, 3.674, 28.466], [0.0, 3.674, 25.477], [3.182, 1.837, 16.235], [3.182, 1.837, 18.138], [4.773, 0.919, 18.681], [4.773, 0.919, 15.692], [3.182, 1.837, 21.127], [3.182, 1.837, 23.03], [4.773, 0.919, 23.574], [4.773, 0.919, 20.584], [3.182, 1.837, 26.02], [3.182, 1.837, 27.923], [4.773, 0.919, 28.466], [4.773, 0.919, 25.477], [1.591, 4.593, 16.235], [1.591, 4.593, 18.138], [3.182, 3.674, 18.681], [3.182, 3.674, 15.692], [1.591, 4.593, 21.127], [1.591, 4.593, 23.03], [3.182, 3.674, 23.574], [3.182, 3.674, 20.584], [1.591, 4.593, 26.02], [1.591, 4.593, 27.923], [3.182, 3.674, 28.466], [3.182, 3.674, 25.477]]}, "superlattice_after_relaxing": {"cell_A": [[6.364, 0.0, 0.0], [-3.182, 5.511, 0.0], [0.0, 0.0, 29.723]], "symbols": ["Al", "N", "Al", "N", "Al", "N", "Ga", "N", "Al", "N", "Ga", "N", "Ga", "N", "Al", "N", "Al", "N", "Al", "N", "Al", "N", "Ga", "N", "Al", "N", "Ga", "N", "Ga", "N", "Al", "N", "Al", "N", "Al", "N", "Al", "N", "Ga", "N", "Al", "N", "Al", "N", "Al", "N", "Ga", "N", "Al", "N", "Al", "N", "Al", "N", "Al", "N", "Al", "N", "Al", "N", "Al", "N", "Al", "N", "Al", "N", "Al", "N", "Al", "N", "Al", "N", "Al", "N", "Al", "N", "Al", "N", "Al", "N", "Al", "N", "Al", "N", "Al", "N", "Al", "N", "Al", "N", "Al", "N", "Al", "N", "Al", "N"], "positions_A": [[-0.0, 1.831, 1.224], [0.0, 1.794, 3.13], [1.591, 0.924, 3.717], [1.591, 0.921, 0.663], [0.0, 1.834, 6.225], [0.0, 1.877, 8.131], [1.591, 0.929, 8.758], [1.591, 0.959, 5.635], [-1.591, 4.598, 1.218], [-1.591, 4.638, 3.115], [0.0, 3.674, 3.707], [-0.0, 3.672, 0.673], [-1.591, 4.6, 6.249], [-1.591, 4.556, 8.221], [0.0, 3.668, 8.767], [0.0, 3.639, 5.666], [3.182, 1.831, 1.224], [3.182, 1.794, 3.13], [4.773, 0.924, 3.717], [4.773, 0.921, 0.663], [3.182, 1.834, 6.225], [3.182, 1.877, 8.131], [4.773, 0.929, 8.758], [4.773, 0.959, 5.635], [1.591, 4.598, 1.218], [1.591, 4.638, 3.115], [3.182, 3.674, 3.707], [3.182, 3.672, 0.673], [1.591, 4.6, 6.249], [1.591, 4.556, 8.221], [3.182, 3.668, 8.767], [3.182, 3.639, 5.666], [0.0, 1.838, 11.265], [0.0, 1.797, 13.169], [1.591, 0.917, 13.742], [1.591, 0.925, 10.725], [-1.591, 4.589, 11.236], [-1.591, 4.63, 13.137], [0.0, 3.675, 13.748], [0.0, 3.665, 10.679], [3.182, 1.838, 11.265], [3.182, 1.797, 13.169], [4.773, 0.917, 13.742], [4.773, 0.925, 10.725], [1.591, 4.589, 11.236], [1.591, 4.63, 13.137], [3.182, 3.675, 13.748], [3.182, 3.665, 10.679], [-0.0, 1.829, 16.225], [-0.0, 1.832, 18.128], [1.591, 0.918, 18.688], [1.591, 0.916, 15.654], [-0.0, 1.836, 21.138], [-0.0, 1.837, 23.037], [1.591, 0.918, 23.589], [1.591, 0.918, 20.586], [-0.0, 1.837, 26.04], [-0.0, 1.837, 27.938], [1.591, 0.92, 28.489], [1.591, 0.917, 25.488], [-1.591, 4.599, 16.239], [-1.591, 4.595, 18.136], [-0.0, 3.672, 18.682], [-0.0, 3.675, 15.713], [-1.591, 4.591, 21.136], [-1.591, 4.592, 23.036], [-0.0, 3.674, 23.59], [-0.0, 3.672, 20.583], [-1.591, 4.592, 26.043], [-1.591, 4.592, 27.943], [-0.0, 3.673, 28.496], [-0.0, 3.674, 25.489], [3.182, 1.829, 16.225], [3.182, 1.832, 18.128], [4.773, 0.918, 18.688], [4.773, 0.916, 15.654], [3.182, 1.836, 21.138], [3.182, 1.837, 23.037], [4.773, 0.918, 23.589], [4.773, 0.918, 20.586], [3.182, 1.837, 26.04], [3.182, 1.837, 27.938], [4.773, 0.92, 28.489], [4.773, 0.917, 25.488], [1.591, 4.599, 16.239], [1.591, 4.595, 18.136], [3.182, 3.672, 18.682], [3.182, 3.675, 15.713], [1.591, 4.591, 21.136], [1.591, 4.592, 23.036], [3.182, 3.674, 23.59], [3.182, 3.672, 20.583], [1.591, 4.592, 26.043], [1.591, 4.592, 27.943], [3.182, 3.673, 28.496], [3.182, 3.674, 25.489]]}, "run_times": ["r²SCAN+rVV10 relaxation of a strained layer in VASP, 2 runs (4 to 32 atoms): 103 to 1,132 s each on 16 vCPUs (AMD EPYC, Intel Xeon).", "r²SCAN and HSE06 levels of a strained layer in VASP, 2 runs (4 to 32 atoms): 64 to 1,688 s each on 16 vCPUs (AMD EPYC, Intel Xeon).", "r²SCAN levels of a strained layer, without and with spin–orbit coupling, in VASP, 2 runs (4 to 32 atoms): 24 to 682 s each on 16 vCPUs (Intel Xeon).", "r²SCAN relaxation of the superlattice in VASP, 2 runs (96 atoms): 433 to 1,056 s each on 60 vCPUs (AMD EPYC)."]}